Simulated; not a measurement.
{"formula": "FeNiCu", "space_group": "Imm2", "property": "plasma frequency and Fermi velocity", "method": {"name": "r²SCAN", "program": "The DFT code and BoltzTraP2 26.3.1", "known_error": "In our tests on 28 metals, its plasma frequencies missed the measured ones by 13% in the median and were mostly too high, most of all in the magnets Fe and FeSn, at 1.7 and 2.6 times the measured."}, "notes": ["BoltzTraP2 interpolated the bands from 903 irreducible k-points. The sums over the Fermi surface are at 300 K, without spin–orbit coupling. The plasma frequency is Drude's, unscreened. All electrons are taken to have one mean free path λ, which isn't calculated. Correlations that make electrons heavier are left out.", "These are the figures of the magnetic order that is given, and can change much with that order.", "The remaining notes are on the crystal's structure and ground state.", "r²SCAN puts the magnetic metals Cr, Fe and Co too low in energy beside many of their compounds, so one that has been made can seem unstable, most of all where that element is among its competing phases.", "r²SCAN can give a metal moments that are too large, or that the real one lacks, and can choose the wrong order."], "structure": {"cell": {"a": 2.523, "b": 3.546, "c": 7.561}, "sites": [["Fe", "2a", 0, 0, 0], ["Ni", "2a", 0, 0, 0.3362], ["Cu", "2a", 0, 0, 0.6709]], "relaxed_in": "r²SCAN", "starting_structure": "a calculated one from the Alexandria database"}, "values": {"plasma_frequency_eV": 6.9, "rms_fermi_velocity_1e5_m_per_s": 6.57, "resistivity_times_mean_free_path_1e-16_ohm_m2": 8.05, "lowest_plasma_frequency_eV": 6.41, "highest_plasma_frequency_eV": 7.6, "resistivity_times_mean_free_path_along_best_axis_1e-16_ohm_m2": 5.66, "resistivity_times_mean_free_path_along_worst_axis_1e-16_ohm_m2": 11.8, "spin_polarisation_of_current_percent": 60}, "ground_state": {"method": "r²SCAN", "program": "dft", "energy_above_hull_meV_per_atom": 69, "magnetic_order": "ferromagnetic"}, "notes_on_the_results": {"notes": ["The plasma frequency is 7.60 eV along a, 6.65 along b and 6.41 along c, with a root mean square of 6.90.", "The resistivity times λ is 5.66 × 10⁻¹⁶ Ω m² along a, 9.01 along b and 11.8 along c, with a harmonic mean of 8.05.", "The mean plasma frequency is 6.17 eV for the majority spin and 3.10 eV for the minority spin, which add in squares. In these sums the two spins have 0.14 and 0.34 states per eV and atom, with root-mean-square velocities of 10.9 and 3.50 × 10⁵ m/s. With one relaxation time, the current's spin polarisation is 60%, in favour of the majority spin."]}, "run_times": {"this_property": ["r²SCAN single point with band energies, 3 runs (3 atoms, 6,561 k-points, spin-polarised): from 28 s (bands at 320 k-points) to 40 s (bands at 903 k-points) on 16 vCPUs (Intel Xeon), summing to 1.7 min.", "BoltzTraP2, band interpolation and Boltzmann transport, 2 runs (3 atoms, 6 bands): 14 s (322 irreducible k-points) and 14 s (903 irreducible k-points) on 4 vCPUs (Intel Xeon).", "Together these used 29 vCPU-minutes."]}}